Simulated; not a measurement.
{"formula": "MgPt12In3", "space_group": "P4/mmm", "property": "relaxed structure and formation energy", "method": {"name": "r²SCAN", "program": "our DFT code", "known_error": "On alloys and other crystals with few anions or none in our tests, it missed measured formation enthalpies by 0.05 eV per atom and volumes by 1.5% on average. Its competing phases and elements may have used any of our builds. Put on one zero, their energies agreed within 0.13 meV per atom in nine of ten, but about one magnetic run in fifty ended in another state."}, "notes": ["A learned potential took the relaxation's first steps, and DFT finished it. No distortion of lower symmetry was looked for, except any that an order of spins or orbitals brings, so the crystal may be unstable against one.", "The values with spin–orbit coupling rest on a further run, with no atom moved. All the others leave it out. In our tests on six compounds, our DFT code and VASP differed by 0.01 eV per atom on average in the coupling's effect on the formation energy.", "The hull is built from a list of measured and predicted phases of these elements, in the same method. Most of those were relaxed by a learned potential and then loosely by DFT, which in a few left the potential's cell as it was.", "In our tests the cohesive energies of 22 transition metals missed by 0.4 eV per atom on average, and a compound carries its elements' errors in proportion.", "The states at the Fermi level are averaged over about 0.1 eV.", "A label such as Pt1 counts that element's sites, in the structure's order.", "The formation energy is relative to hcp Mg, fcc Pt and tetragonal In.", "Our list of phases has no other structure of this formula, so none was compared."], "structure": {"cell": {"a": 3.993, "c": 15.983}, "sites": [["Mg", "1a", 0, 0, 0], ["Pt", "1c", 0.5, 0.5, 0], ["Pt", "1d", 0.5, 0.5, 0.5], ["Pt", "2h", 0.5, 0.5, 0.2472], ["Pt", "4i", 0, 0.5, 0.1204], ["Pt", "4i", 0, 0.5, 0.3735], ["In", "1b", 0, 0, 0.5], ["In", "2g", 0, 0, 0.247]], "relaxed_in": "r²SCAN", "before_relaxation": {"source": "a calculated one from the Alexandria database", "space_group": "P4/mmm", "cell": {"a": 4.032, "c": 16.069}, "sites": [["Mg", "1a", 0, 0, 0], ["Pt", "1c", 0.5, 0.5, 0], ["Pt", "1d", 0.5, 0.5, 0.5], ["Pt", "2h", 0.5, 0.5, 0.2471], ["Pt", "4i", 0, 0.5, 0.1203], ["Pt", "4i", 0, 0.5, 0.3735], ["In", "1b", 0, 0, 0.5], ["In", "2g", 0, 0, 0.2469]]}}, "values": {"formation_energy_eV_per_atom": -0.48, "energy_above_hull_meV_per_atom": 2, "cohesive_energy_eV_per_atom": 5.3, "band_gap_eV": 0.0, "states_at_fermi_level_per_eV_per_atom": 0.8, "unenhanced_sommerfeld_coefficient_mJ_per_K2_per_mol_of_atoms": 1.89, "density_g_per_cm3": 17.66, "volume_Å3_per_atom": 15.93, "magnetic_order": "none", "formation_energy_with_spin_orbit_eV_per_atom": -0.445, "band_gap_with_spin_orbit_eV": 0.0, "states_at_fermi_level_with_spin_orbit_per_eV_per_atom": 0.8, "dimensions_of_bonding": 3, "is_polar": false, "nearest_neighbours_Å": {"Mg–Pt": 2.77, "Pt–Pt": 2.77, "Pt–In": 2.82}, "neighbours": {"Mg": "12 Pt (8 at 2.77 and 4 at 2.82 Å) [cuboctahedron]", "Pt1": "8 Pt at 2.77 Å and 4 Mg at 2.82 Å [cuboctahedron]", "Pt2, Pt3 and Pt5": "4 In at 2.82 to 2.84 Å and 8 Pt at 2.82 to 2.84 Å [cuboctahedron]", "Pt4": "2 Mg at 2.77 Å, 8 Pt (2 at 2.77, 4 at 2.82 and 2 at 2.84 Å) and 2 In at 2.84 Å [cuboctahedron]", "In1 and In2": "12 Pt at 2.82 to 2.84 Å [cuboctahedron]"}, "shortest_distances_of_other_pairs_Å": {"Mg–In": 3.95, "Mg–Mg": 3.99, "In–In": 3.99}, "lowest_mixture_of_other_formulas": [{"formula": "Pt3In", "space_group": "Pm-3m", "share_of_atoms": 0.75, "formation_energy_eV_per_atom": -0.433, "structure_is_from": "the Materials Project"}, {"formula": "MgPt3", "space_group": "Pm-3m", "share_of_atoms": 0.25, "formation_energy_eV_per_atom": -0.625, "structure_is_from": "the Materials Project"}], "energy_above_that_mixture_meV_per_atom": 2}, "notes_on_the_results": {"notes": ["The relaxed crystal is itself among the listed phases, one from Alexandria.", "No lower state came from starting with parallel or opposed spins."]}, "run_times": {"relaxation_and_ground_state": ["The learned potential PET-MAD, first guess at the structure, which DFT may not use (16 atoms): 22 s on 4 vCPUs (AMD EPYC).", "Our DFT code, r²SCAN single point, 2 runs (16 atoms): 21 s (32 k-points, spin-polarised) and 24 s (243 k-points, light settings) on 4 vCPUs (Intel Xeon).", "Our DFT code, r²SCAN single point, 12 runs (16 atoms): from 8 s to 31 s (both of those: 243 k-points, spin-polarised, light settings) on 16 vCPUs, summing to 3.0 min.", "Our DFT code, r²SCAN relaxation, 2 runs (16 atoms, 4 steps): 11 s (196 k-points) and 22 s (864 k-points) on 16 vCPUs (AMD EPYC).", "Our DFT code, r²SCAN single point with band energies (16 atoms, 196 k-points, bands at 111 k-points): 20 s on 16 vCPUs (Intel Xeon).", "Our DFT code, r²SCAN single point with density of states (16 atoms, 98 k-points, 784-point k-mesh for the density of states): 22 s on 16 vCPUs (Intel Xeon).", "Our DFT code, r²SCAN+SOC single point with density of states (16 atoms, 98 k-points, 784-point k-mesh for the density of states): 65 s on 16 vCPUs (Intel Xeon).", "Together these used 90 vCPU-minutes."]}}